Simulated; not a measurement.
{"property": "binding energies and charge levels of a defect pair", "host": "α-Al₂O₃", "formula": "Al2O3", "space_group": "R-3c", "defect": "Cl on a site of O next to N on a site of O", "symbol": "Cl_O–N_O", "method": "The defects' values and the gaps are calculated by DFT, and not measured. The main ones are the hybrid HSE06's, with PBE0's and r²SCAN's beside them where those were obtained. The program is the DFT code, a plane-wave PAW code, at 420 eV, with one mean-value k-point in each supercell. In every functional the cell is held at r²SCAN's lattice, and the host's sites and the distances between them are r²SCAN's. At each charge r²SCAN relaxed many starts in the small cell (sites, bonds made or broken, spins and random moves), and the best of those in the main cell. HSE06 then relaxed the best few at the charges that might be stable, with further starts where a carrier might settle on one atom. PBE0, whose gap is wider, relaxed HSE06's lowest states again. Charged cells have Kumagai and Oba's correction (Phys. Rev. B 89, 195205), by our own code, with the static permittivity. Band edges are the perfect crystal's in the same functional, a hybrid's from a coarse mesh plus r²SCAN's change to a fine one, and they aren't shifted to the measured gap. As a check of the size, r²SCAN's lowest structures were relaxed again in the large cell. There is no spin–orbit coupling, dispersion term or vibrational energy. Each run's spin is collinear and fixed. Open shells with no net spin were tried only on dangling bonds in a covalent crystal, or where some moments had turned over by themselves. Holes on separate anions were mostly tried only with parallel spins, so their net spin is undecided.", "known_error": "Against 60 measured levels of pairs, most of them in Si and none a deep one in an oxide, this method's HSE06 missed by 0.09 eV on average and by at most 0.42, so close levels or spins may be in the wrong order, and 14 of the 60 came out metastable or at or beyond a band's edge. Against 18 measured binding energies HSE06 missed by 0.21 eV on average and by at most 0.74, nearly always binding too strongly. Other functionals' values weren't checked against measurements. Levels in wide-gap oxides and nitrides are probably less sure, since they move with the share of exact exchange. The large cell moved about 95% of r²SCAN's levels and bindings by 0.09 eV or less, though it tends to move a layered host's further. Searching 61 defects again, with three times the random moves, found a lower state in HSE06 for 5 of them, by 0.2 to 0.5 eV, and at 7 of 183 stable charges.", "definitions": "The two parts are nearest neighbours of their kinds of site, and an interstitial lies beside its partner or on an atom beside it. A binding energy is the separate parts' energy less the pair's, so it's positive where they attract. At a fixed charge the parts share it in the cheapest way that their counted states allow, which may leave a hole (h⁺) or an electron (e⁻) to the crystal. At a given Fermi level each has its own stable charge, and electrons come and go at that level. A neutral defect is the lowest of its neutral state and its charged ones with their carriers given to the crystal, at the band's edge or self-trapped. Each charge has the lowest sites, shape and spin that were found for it, so a level may join states on unlike sites. Levels are thermodynamic. Stable charges, structures and unlabelled values are HSE06's. A level at or just beyond an edge is of a localised state, and may lie inside the real gap, above all where HSE06's is too narrow. Another functional's values are for the same charges, from its own valence band, and may lie outside its own gap. They're left out where no such state was obtained in it, or its lowest isn't counted. A state isn't counted if a carrier has over 30% of its weight spread on the far half of the atoms, so shallow, hydrogen-like levels are missing, and such a donor or acceptor shows as charged across the gap. Nor is one in which the host breaks down at an extreme charge, by joining its anions with more holes than the parts bring or by further atoms leaving their sites, though most that have a milder charge's shape do count, as do most pairs with v_O at +2. Such states weren't searched in full. A state's energy is its cell's less the perfect cell's, with its electrons exchanged at the valence band's top and no reservoir for its atoms. Its nearest atoms are in Å from its middle. An atom's moment is the spin in its share of the cell, which can be a neighbour's dangling bond's. A small v is a vacancy.", "notes_with_values_in_HSE06_unless_they_name_another_method": ["Some of these results are doubtful; see the notes after them."], "band_gap_eV": {"HSE06": 8.11, "PBE0": 8.86, "r2SCAN": 7.14}, "binding_energies": {"at_fixed_charge": [{"reaction": "Cl_O(+1) + N_O(+3) → Cl_O–N_O(+4)", "doubt": "Undecided, since in HSE06 it would move by +0.6 eV with the rearranged states that aren't counted.", "binding_eV": {"HSE06": -0.47, "PBE0": -0.47, "r2SCAN": -0.48, "r2SCAN_in_the_large_cell": -0.46}}, {"reaction": "Cl_O(+1) + N_O(+1) → Cl_O–N_O(+2)", "binding_eV": {"HSE06": 0.14, "PBE0": 0.14, "r2SCAN": -0.07, "r2SCAN_in_the_large_cell": -0.06}}, {"reaction": "Cl_O(+1) + N_O(0) → Cl_O–N_O(+1)", "binding_eV": {"HSE06": 0.3, "PBE0": 0.3, "r2SCAN": 0.29, "r2SCAN_in_the_large_cell": 0.3}}, {"reaction": "Cl_O(+1) + N_O(-1) → Cl_O–N_O(0)", "binding_eV": {"HSE06": 0.61, "PBE0": 0.6, "r2SCAN": 0.61, "r2SCAN_in_the_large_cell": 0.61}}], "by_fermi_level_in_HSE06": [{"fermi_level": "the valence band's top", "reaction": "Cl_O(+1) + N_O(+4) + e⁻ → Cl_O–N_O(+4)", "doubt": "Undecided, since in HSE06 it would move by +0.4 eV with the rearranged states that aren't counted.", "binding_eV": {"HSE06": -0.65}}, {"fermi_level": "mid-gap", "reaction": "Cl_O(+1) + N_O(-1) → Cl_O–N_O(0)", "binding_eV": {"HSE06": 0.61}}, {"fermi_level": "the conduction band's bottom", "reaction": "Cl_O(-1) + N_O(-1) → Cl_O–N_O(0) + 2 e⁻", "binding_eV": {"HSE06": -0.03}}], "between_neutral_defects_in_HSE06": {"binding_eV": {"HSE06": 5.78}, "with_their_carriers_in_the_crystal": ["Cl_O(+1)"]}, "further_apart_in_r2SCAN": {"charge": 0, "about": "Some pairings beyond nearest neighbours, on the nearest pair's kinds of site, each relaxed once at its spin, with no search. A negative energy means that it's bound more strongly.", "pairings": [{"sites_apart_Å": 3.79, "energy_above_the_nearest_pair_eV": {"r2SCAN": 0.01}}, {"sites_apart_Å": 3.79, "energy_above_the_nearest_pair_eV": {"r2SCAN": 0.12}}, {"sites_apart_Å": 3.96, "energy_above_the_nearest_pair_eV": {"r2SCAN": 0.2}}, {"sites_apart_Å": 4.34, "energy_above_the_nearest_pair_eV": {"r2SCAN": 0.21}}]}}, "stable_charges_in_HSE06": [4, 2, 1, 0], "charge_transition_levels": [{"transition": "(+4/+2)", "above_valence_band_eV": {"HSE06": 0.73, "PBE0": 1.12, "r2SCAN": -0.19, "r2SCAN_in_the_large_cell": -0.19}, "below_conduction_band_in_HSE06_eV": 7.37}, {"transition": "(+2/+1)", "above_valence_band_eV": {"HSE06": 1.11, "PBE0": 1.49, "r2SCAN": 0.18, "r2SCAN_in_the_large_cell": 0.18}, "below_conduction_band_in_HSE06_eV": 6.99}, {"transition": "(+1/0)", "above_valence_band_eV": {"HSE06": 2.63, "PBE0": 3.02, "r2SCAN": 1.91, "r2SCAN_in_the_large_cell": 1.92}, "below_conduction_band_in_HSE06_eV": 5.48}], "levels_of_metastable_charges_between": [{"transition": "(+4/+3)", "above_valence_band_eV": {"HSE06": 0.86, "r2SCAN": -0.18}, "below_conduction_band_in_HSE06_eV": 7.24}, {"transition": "(+3/+2)", "above_valence_band_eV": {"HSE06": 0.6, "r2SCAN": -0.21}, "below_conduction_band_in_HSE06_eV": 7.51}], "levels_at_or_just_beyond_an_edge_in_HSE06": [{"transition": "(0/-2)", "above_valence_band_eV": {"HSE06": 8.14, "PBE0": 8.52, "r2SCAN": 7.43, "r2SCAN_in_the_large_cell": 7.41}, "below_conduction_band_in_HSE06_eV": -0.03, "below_conduction_band_in_PBE0_eV": 0.33}], "parts_alone": {"Cl_O": {"stable_charges_in_HSE06": [1, -1], "charge_transition_levels": [{"transition": "(+1/-1)", "above_valence_band_eV": {"HSE06": 7.79, "PBE0": 8.17, "r2SCAN": 7.09, "r2SCAN_in_the_large_cell": 7.08}, "below_conduction_band_in_HSE06_eV": 0.32}], "levels_of_metastable_charges_between": [{"transition": "(0/-1)", "above_valence_band_eV": {"HSE06": 7.27, "PBE0": 7.66, "r2SCAN": 6.64, "r2SCAN_in_the_large_cell": 6.63}, "below_conduction_band_in_HSE06_eV": 0.84}]}, "N_O": {"stable_charges_in_HSE06": [4, 3, 2, 1, 0, -1], "charge_transition_levels": [{"transition": "(+4/+3)", "above_valence_band_eV": {"HSE06": 0.18, "PBE0": 0.57, "r2SCAN": -0.63, "r2SCAN_in_the_large_cell": -0.61}, "below_conduction_band_in_HSE06_eV": 7.92}, {"transition": "(+3/+2)", "above_valence_band_eV": {"HSE06": 0.97, "PBE0": 1.35, "r2SCAN": -0.07, "r2SCAN_in_the_large_cell": -0.07}, "below_conduction_band_in_HSE06_eV": 7.14}, {"transition": "(+2/+1)", "above_valence_band_eV": {"HSE06": 1.11, "PBE0": 1.5, "r2SCAN": 0.1, "r2SCAN_in_the_large_cell": 0.1}, "below_conduction_band_in_HSE06_eV": 7.0}, {"transition": "(+1/0)", "above_valence_band_eV": {"HSE06": 1.27, "PBE0": 1.65, "r2SCAN": 0.53, "r2SCAN_in_the_large_cell": 0.54}, "below_conduction_band_in_HSE06_eV": 6.84}, {"transition": "(0/-1)", "above_valence_band_eV": {"HSE06": 2.94, "PBE0": 3.32, "r2SCAN": 2.23, "r2SCAN_in_the_large_cell": 2.23}, "below_conduction_band_in_HSE06_eV": 5.17}]}}, "states": [{"method": "HSE06", "charge": 6, "stable_for_fermi_levels_eV": null, "net_spin_μB": 2, "structure": "One Cl lies 0.67 Å from a 4-fold site of O, with 4 Al at 2.22 to 2.77 Å and 5 O at 2.64 to 2.86 Å. One N lies between the sites, with 2 O at 1.35 to 1.36 Å and 1 Al at 2.26 Å. A 4-fold site of O is empty, 2.06 Å from the Cl and 1.33 Å from the N. Those two atoms are 3.38 Å apart. Of the host's other atoms, these have drawn together: Al–Al from 3.50 to 2.85 Å, Al–Al from 3.22 to 2.59 Å and Al–O from 3.22 to 2.09 Å. Of the host's other atoms, these have drawn apart: Al–O from 1.97 to 3.13 Å and O–Al from 1.97 to 2.78 Å. Its largest moments, in μB, are 0.61 on N, 0.48 on O, 0.46 on O, 0.13 on O and 0.12 on O.", "energy_eV": {"HSE06": -328.569}, "of_which_Kumagai_Oba_correction_eV": 6.173}, {"method": "HSE06", "charge": 5, "stable_for_fermi_levels_eV": null, "net_spin_μB": 1, "structure": "One N lies between the sites, with 2 O at 1.33 to 1.36 Å and 1 Al at 2.21 Å. One Cl lies on a 4-fold site of O, with 4 Al at 2.18 to 2.32 Å and 8 O at 2.54 to 2.82 Å. A 4-fold site of O is empty, 1.34 Å from the N and 2.48 Å from the Cl. Those two atoms are 3.05 Å apart. Of the host's other atoms, these have drawn apart: O–Al from 1.97 to 2.86 Å and O–Al from 1.97 to 2.59 Å. Its largest moments, in μB, are 0.59 on N, 0.15 on O and 0.12 on O.", "energy_eV": {"HSE06": -329.415}, "of_which_Kumagai_Oba_correction_eV": 4.585}, {"method": "HSE06", "charge": 4, "stable_for_fermi_levels_eV": [0.0, 0.73], "net_spin_μB": 0, "structure": "One N lies between the sites, with 2 O at 1.45 to 1.47 Å and 2 Al at 2.07 Å. One Cl lies on a 4-fold site of O, with 4 Al at 2.15 to 2.30 Å and 6 O at 2.58 to 2.79 Å. A 4-fold site of O is empty, 1.14 Å from the N and 2.51 Å from the Cl. Those two atoms are 3.28 Å apart. Of the host's other atoms, these have drawn apart: O–Al from 1.97 to 2.79 Å.", "energy_eV": {"HSE06": -329.622}, "of_which_Kumagai_Oba_correction_eV": 2.92, "nearest_atoms": ["N -0.17 0.59 1.26", "Cl -0.32 -0.90 -1.65", "O -0.30 -0.57 2.13", "O -0.37 1.63 2.28", "Al 1.38 1.95 1.29", "Al -1.45 0.61 -0.36", "Al 1.69 -1.12 -0.92", "Al 1.49 -0.99 1.81", "Al -1.26 -2.57 -2.76", "Al -1.24 0.49 -3.24", "O 0.63 -2.12 0.42", "Al -1.27 0.45 3.53", "O 2.01 0.58 2.58", "O -2.05 2.08 0.36", "O 2.77 -0.87 0.47", "O -0.45 1.68 -1.70"], "next_state_found": {"method": "HSE06", "higher_by_eV": {"HSE06": 0.1}, "net_spin_μB": 0, "structure": "One N lies between the sites, with 2 O at 1.44 to 1.48 Å and 3 Al at 2.07 to 2.29 Å. One Cl lies on a 4-fold site of O, with 4 Al at 2.17 to 2.34 Å and 7 O at 2.55 to 2.78 Å. A 4-fold site of O is empty, 1.13 Å from the N and 2.52 Å from the Cl. Those two atoms are 2.97 Å apart. Of the host's other atoms, these have drawn apart: O–Al from 1.97 to 2.83 Å."}}, {"method": "HSE06", "charge": 3, "stable_for_fermi_levels_eV": null, "net_spin_μB": 1, "structure": "One N lies 0.67 Å from a 4-fold site of O, with 1 O at 1.44 Å and 3 Al at 1.98 to 2.12 Å. One Cl lies on a 4-fold site of O, with 4 Al at 2.15 to 2.29 Å and 7 O at 2.61 to 2.77 Å. Those two atoms are 2.88 Å apart. Of the host's other atoms, these have drawn apart: O–Al from 1.97 to 2.84 Å. Its largest moments, in μB, are 0.73 on N and 0.10 on O.", "energy_eV": {"HSE06": -328.759}, "of_which_Kumagai_Oba_correction_eV": 1.705}, {"method": "HSE06", "charge": 2, "stable_for_fermi_levels_eV": [0.73, 1.11], "net_spin_μB": 0, "structure": "One N lies on a 4-fold site of O, with 1 Cl at 1.76 Å and 4 Al at 1.98 to 2.24 Å. One Cl lies 0.75 Å from a 4-fold site of O, with 1 N at 1.76 Å, 3 Al at 2.14 to 2.30 Å and 4 O at 2.50 to 2.71 Å. Those two atoms are 1.76 Å apart.", "energy_eV": {"HSE06": -328.158}, "of_which_Kumagai_Oba_correction_eV": 0.837, "nearest_atoms": ["N -0.53 -0.09 0.69", "Cl 0.53 0.09 -0.69", "Al -2.38 -0.01 0.00", "Al 0.13 1.39 1.84", "Al -0.23 -1.88 -0.38", "Al -0.10 1.55 -2.27", "Al 0.22 -1.47 2.30", "Al 2.61 -0.12 0.27", "O 1.81 1.43 0.99", "O 1.61 -1.49 1.01", "O -1.66 1.27 -1.34"], "next_state_found": {"method": "HSE06", "higher_by_eV": {"HSE06": 0.06}, "net_spin_μB": 0, "structure": "One N lies 0.41 Å from a 4-fold site of O, with 1 O at 1.60 Å and 4 Al at 1.95 to 2.16 Å. One Cl lies on a 4-fold site of O, with 4 Al at 2.14 to 2.38 Å and 7 O at 2.65 to 2.76 Å. Those two atoms are 2.86 Å apart. Of the host's other atoms, these have drawn apart: O–Al from 1.97 to 2.88 Å."}}, {"method": "HSE06", "charge": 1, "stable_for_fermi_levels_eV": [1.11, 2.63], "net_spin_μB": 1, "structure": "One N lies on a 4-fold site of O, with 4 Al at 1.91 to 2.02 Å. One Cl lies on a 4-fold site of O, with 4 Al at 2.14 to 2.32 Å, 1 N at 2.61 Å and 7 O at 2.68 to 2.77 Å. Those two atoms are 2.61 Å apart. Its largest moments, in μB, are 0.81 on N.", "energy_eV": {"HSE06": -327.044}, "of_which_Kumagai_Oba_correction_eV": 0.25, "nearest_atoms": ["N -0.75 -0.07 1.06", "Cl 0.75 0.07 -1.06", "Al -2.42 0.10 0.15", "Al 0.03 1.47 1.91", "Al 0.10 -1.30 2.42", "Al -0.22 -1.61 -0.15", "Al -0.15 1.69 -2.15", "Al 2.52 0.02 0.33", "Al 2.52 0.11 -2.57", "O 1.50 -1.35 1.08"], "next_state_found": {"method": "HSE06", "higher_by_eV": {"HSE06": 0.16}, "net_spin_μB": 1, "structure": "One N lies on a 4-fold site of O, with 4 Al at 1.89 to 2.04 Å. One Cl lies on a 4-fold site of O, with 4 Al at 2.14 to 2.27 Å, 7 O at 2.67 to 2.76 Å and 1 N at 2.76 Å. Those two atoms are 2.76 Å apart. Its largest moments, in μB, are 0.81 on N."}}, {"method": "HSE06", "charge": 0, "stable_for_fermi_levels_eV": [2.63, 8.11], "net_spin_μB": 0, "structure": "One Cl lies on a 4-fold site of O, with 4 Al at 2.11 to 2.28 Å, 1 N at 2.67 Å and 5 O at 2.69 to 2.73 Å. One N lies on a 4-fold site of O, with 4 Al at 1.83 to 1.92 Å. Those two atoms are 2.67 Å apart.", "energy_eV": {"HSE06": -324.418}, "of_which_Kumagai_Oba_correction_eV": 0, "nearest_atoms": ["Cl -1.13 -0.71 0.00", "N 1.13 0.71 0.00", "Al 2.07 -0.65 0.79", "Al 2.10 2.06 -0.78", "Al -0.14 0.78 -1.40", "Al -0.18 0.81 1.40", "Al -2.97 -0.70 1.02", "Al -0.16 -2.32 -1.01", "O -1.05 2.00 0.04"], "next_state_found": {"method": "HSE06", "higher_by_eV": {"HSE06": 0.04}, "net_spin_μB": 0, "structure": "One Cl lies on a 4-fold site of O, with 4 Al at 2.13 to 2.29 Å and 7 O at 2.65 to 2.74 Å. One N lies on a 4-fold site of O, with 4 Al at 1.82 to 1.90 Å. Those two atoms are 2.80 Å apart."}}, {"method": "HSE06", "charge": -1, "stable_for_fermi_levels_eV": null, "net_spin_μB": 1, "structure": "One Al lies between the sites, with 1 N at 1.77 Å and 2 O at 1.79 to 1.81 Å. One Cl lies on a 4-fold site of O, with 4 Al at 2.13 to 2.75 Å, 5 O at 2.67 to 2.74 Å and 1 N at 2.71 Å. One N lies on a 4-fold site of O, with 4 Al at 1.77 to 1.89 Å. A 6-fold site of Al is empty, 1.09 Å from the Al, 1.94 Å from the Cl and 1.96 Å from the N. Its largest moments, in μB, are 0.35 on Al.", "energy_eV": {"HSE06": -315.787}, "of_which_Kumagai_Oba_correction_eV": 0.089}, {"method": "HSE06", "charge": -2, "stable_for_fermi_levels_eV": null, "net_spin_μB": 0, "structure": "One Al lies between the sites, with 3 O at 1.82 to 1.83 Å. One Cl lies on a 4-fold site of O, with 4 Al at 2.14 to 2.71 Å, 5 O at 2.63 to 2.74 Å and 1 N at 2.71 Å. One N lies on a 4-fold site of O, with 4 Al at 1.83 to 1.91 Å. A 6-fold site of Al is empty, 1.13 Å from the Al, 1.90 Å from the Cl and 3.24 Å from the N.", "energy_eV": {"HSE06": -308.141}, "of_which_Kumagai_Oba_correction_eV": 0.464}], "search": {"charges_tried": [-4, -3, -2, -1, 0, 1, 2, 3, 4, 5, 6], "r2SCAN_relaxations_in_the_small_cell": 669, "r2SCAN_relaxations_in_the_main_cell": 85, "HSE06_relaxations": 47}, "host_crystal": {"lattice": "relaxed in r²SCAN", "primitive_cell_Å": ["-4.7587 0.0000 0.0000", "2.3794 -4.1212 0.0000", "-2.3794 1.3737 4.3315"], "atoms_Å": ["Al -4.7587 0.0000 1.9243", "Al 0.0000 -2.7474 2.4072", "Al -2.3794 -1.3737 0.2415", "Al -2.3794 -1.3737 4.0901", "O -3.3008 0.0000 3.2487", "O -1.4579 -2.7474 1.0829", "O -3.1083 -2.8586 3.2487", "O -1.6504 0.1112 1.0829", "O -0.7289 -1.2626 3.2487", "O -4.0298 -1.4849 1.0829"], "static_permittivity_in_r2SCAN_xx_yy_zz": [9.3, 9.3, 11.3], "supercells": {"small": {"atoms": 80, "nearest_image_Å": 9.5}, "main": {"atoms": 190, "nearest_image_Å": 12.7, "matrix": [[-2, -3, -1], [0, 2, -1], [3, 0, -1]], "k_point": [0.23, -0.23, -0.25]}, "large": {"atoms": 380, "nearest_image_Å": 16.1}}}, "notes_on_the_results": {"notes_with_values_in_HSE06_unless_they_name_another_method": ["Cl_O–N_O(+4) has a charge correction of 2.9 eV, so its energy is less sure.", "Cl_O–N_O(+4) fits a point charge poorly, so its correction may be off by 0.2 eV, by a rough estimate.", "Cl_O–N_O(-2) has more of the host's atoms off their sites than at 0, so its further carriers may be held by the rearranged host as much as by the defect.", "Cl_O–N_O(+4) has a state in which atoms of the host have joined or left their sites, which isn't counted, whether the host or a guest holds the further holes. It would lie under the less positive charges for a Fermi level below 1.02 eV. The state that is given lies 0.59 eV above it.", "Cl_O–N_O(+5) has a state in which atoms of the host have joined or left their sites, which isn't counted, whether the host or a guest holds the further holes. It would lie under the less positive charges for a Fermi level below 0.71 eV.", "Cl_O(-1) has more of the host's atoms off their sites than at +1, so its further carriers may be held by the rearranged host as much as by the defect.", "N_O(+4) has a charge correction of 2.7 eV, so its energy is less sure.", "N_O(+1) has another spin within 0.1 eV, so its spin is undecided.", "N_O(+5) has a state in which atoms of the host have joined or left their sites, which isn't counted, whether the host or a guest holds the further holes. It would lie under the less positive charges for a Fermi level below 0.24 eV."]}, "run_times": ["search of many r²SCAN relaxations, four at a time, in the small cell, 14 runs (80 atoms): 432 to 1,412 s each on 16 vCPUs (AMD EPYC).", "r²SCAN relaxation, in the main cell, 90 runs: 32 to 310 s each on 8 vCPUs (AMD EPYC, Intel Xeon).", "HSE06 band edges, in the primitive cell (10 atoms): 9 s on 32 vCPUs (AMD EPYC).", "r²SCAN band edges, in the primitive cell, 2 runs (10 atoms): 8 to 29 s each on 32 vCPUs (AMD EPYC).", "HSE06 relaxation, in the main cell, 48 runs: 5 to 22 s each on one H100.", "r²SCAN relaxation, in the large cell: 32 s on 32 vCPUs (AMD EPYC).", "r²SCAN relaxation, in the large cell, 5 runs: 5 to 8 s each on one H100.", "PBE0 relaxation, in the main cell, 6 runs: 5 to 8 s each on one H100.", "PBE0 band edges, in the primitive cell (10 atoms): 10 s on 32 vCPUs (AMD EPYC)."]}